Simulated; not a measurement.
{"formula": "Cr3Fe2Si2", "space_group": "R3m", "property": "magnetic ordering temperature, exchange couplings and magnons", "method": {"name": "r²SCAN linear response, with a classical Monte Carlo", "program": "The DFT code and UppASD 6.0.2"}, "notes": ["The spins are turned slightly, with all the electrons free to relax, and the energy is mapped on E = −Σ J e·e over pairs of unit vectors, so a positive J favours parallel spins.", "The Curie–Weiss temperature is much rougher than an ordering temperature, and can have the wrong sign where couplings compete.", "A coupling's neighbours are the number of such pairs that an atom of its first site has, on average.", "An element's sites are numbered as they come in the structure.", "The remaining notes are on the crystal's structure and ground state.", "r²SCAN puts the magnetic metals Cr, Fe and Co too low in energy beside many of their compounds, so one that has been made can seem unstable, most of all where that element is among its competing phases.", "r²SCAN can give a metal moments that are too large, or that the real one lacks, and can choose the wrong order."], "structure": {"cell": {"a": 3.958, "c": 17.356}, "sites": [["Cr", "3a", 0, 0, 0], ["Cr", "3a", 0, 0, 0.2836], ["Cr", "3a", 0, 0, 0.5717], ["Fe", "3a", 0, 0, 0.1416], ["Fe", "3a", 0, 0, 0.718], ["Si", "3a", 0, 0, 0.4246], ["Si", "3a", 0, 0, 0.8555]], "relaxed_in": "r²SCAN", "starting_structure": "a calculated one from the Open Quantum Materials Database"}, "values": {"curie_temperature_K": 988, "mean_field_temperature_K": 1760, "curie_weiss_temperature_K": -2030, "model_keeps_the_order": true, "magnon_bandwidth_meV": 881, "spin_wave_stiffness_meV_Å2": 1500, "exchange_stiffness_pJ_per_m": 18, "mean_spins_with_what_they_induce_μB": {"Cr1": 1.67, "Cr2": 1.33, "Cr3": 1.84, "Fe1": 0.8, "Fe2": 0.94}, "chief_couplings": [{"pair": "Cr2–Cr3", "distance_Å": 2.42, "neighbours": 3, "spins": "opposed", "J_meV": -127.7}, {"pair": "Cr1–Cr2", "distance_Å": 2.44, "neighbours": 3, "spins": "opposed", "J_meV": -101.5}, {"pair": "Cr1–Fe2", "distance_Å": 2.45, "neighbours": 3, "spins": "parallel", "J_meV": 13.2}, {"pair": "Cr1–Fe1", "distance_Å": 2.46, "neighbours": 1, "spins": "opposed", "J_meV": -16.9}, {"pair": "Cr1–Fe1", "distance_Å": 4.04, "neighbours": 3, "spins": "opposed", "J_meV": -12.0}, {"pair": "Cr2–Fe1", "distance_Å": 2.46, "neighbours": 1, "spins": "parallel", "J_meV": -7.1}, {"pair": "Cr3–Fe2", "distance_Å": 2.54, "neighbours": 1, "spins": "parallel", "J_meV": -9.6}, {"pair": "Fe1–Fe2", "distance_Å": 2.77, "neighbours": 3, "spins": "opposed", "J_meV": -23.7}, {"pair": "Cr1–Cr3", "distance_Å": 2.82, "neighbours": 3, "spins": "parallel", "J_meV": -16.2}, {"pair": "Cr3–Fe1", "distance_Å": 2.84, "neighbours": 3, "spins": "opposed", "J_meV": -20.2}, {"pair": "Cr2–Cr2", "distance_Å": 3.96, "neighbours": 6, "spins": "parallel", "J_meV": -13.9}]}, "ground_state": {"method": "r²SCAN", "program": "dft", "energy_above_hull_meV_per_atom": 134, "magnetic_order": "ferrimagnetic"}, "notes_on_the_results": {"notes": ["In this calculation it is a metal.", "All of one atom's couplings add up to: Cr1 +384, Cr2 +625, Cr3 +385, Fe1 +131, Fe2 +56.1 meV. In such a sum each counts as positive where it favours this order. The model fades them out between 12 and 24 Å, and each sum is of the faded ones, though the chief couplings are given whole. In the model, parallel spins lie 415 meV per spin above this order, with the structure held.", "In the model this order is stable against every small turn, so no spiral, canting or other order lies lower.", "Near its ordering temperature its more weakly coupled spins have lost most of their order, which loosens the ties among the rest. So that temperature is from a second Monte Carlo, on a larger sample that is shaped for the stiffness left there. It is only an estimate, and may be the temperature at which the order spreads across one of that sample's layers. Pairs with the small moments of Fe1 and Fe2 carry 40% of the couplings. Such moments change their size as they turn, which the model leaves out, so the temperatures are rough. Couplings that oppose this order cancel 35% of those that favour it. The Monte Carlo's figure is sensitive to errors in that share. In a ferrimagnet the Curie–Weiss temperature describes only the susceptibility far above the transition, and says little about the transition itself.", "The magnons are from linear spin-wave theory without anisotropy. Their stiffness is the geometric mean of three principal values that run from 1100 to 1800 meV Å². The higher magnons would be broadened by the electrons' spin flips.", "The response is on a k-mesh of 1,323 points, with a smearing of 0.1 eV.", "A metal's distant couplings converge slowly. In our test on 142 metals of up to 16 atoms, by the force theorem, a k-mesh 1.5 times as fine, with the couplings faded out by 36 Å, changed the mean-field temperature by a median 1%. It changed those stiffnesses and magnon speeds that we would give as values by a median 3%, and one in ten by over 14%, and it reversed the order's stability against small turns in 9 of the metals."]}, "run_times": {"this_property": ["r²SCAN single point (7 atoms, 196 k-points, spin-polarised, light settings): 11 s on 4 vCPUs (Intel Xeon).", "r²SCAN single point with exchange couplings (7 atoms, 1,323 k-points, spin-polarised): 13 min on 8 vCPUs (Intel Xeon).", "UppASD, classical Heisenberg Monte Carlo temperature scan with the model's ground state and spin waves (5 spins and 9,139 couplings per cell, supercells of some thousands of spins): 11 min on 4 vCPUs (AMD EPYC).", "UppASD, classical Heisenberg Monte Carlo temperature scan on a larger sample (a supercell of some tens of thousands of spins): 54 min on 16 vCPUs (Intel Xeon).", "Together these used 17 vCPU-hours."]}}